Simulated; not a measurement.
{"material": "amorphous Ge₁₂Se₅₄S₃₄", "family": "selector and phase-change alloys", "design": {"base": "Se", "second": "S", "second_percent": 34, "third": "Ge", "third_percent": 12, "fourth": null, "fourth_percent": 0}, "nominal_atomic_percent": {"Ge": 12.0, "S": 34.0, "Se": 54.0}, "method": "One cell of this glass, which learned potentials quenched from the melt and DFT then relaxed. One cell's values scatter about the glass's. The melts were cooled under a load, which was chosen to bring six trial glasses near their measured densities. So fast a quench leaves more disorder than a real glass has, and the composition may really crystallise or unmix. VASP then calculated the cells in r²SCAN+rVV10 at one k-point, without spin. A cell counts as relaxed if no force is over 0.15 eV/Å. A learned potential proposes how the ions follow a strain or a field, and directions in which it slides are pinned. That can leave one cell's modulus a fifth too high. The moduli are Voigt's averages, an upper bound. Neighbours are counted within 0.4 Å of the sum of their covalent radii but not across four-membered rings, and their means are over the atoms. The mean bond length averages each kind of bond's median. The formation energy is from the elements' crystals and molecules, whose runs had their own cutoff and k-meshes, with no correction. The electrons' responses are plain r²SCAN's. The spectrum is of independent electrons on a finer mesh, with the empty bands raised by HSE06's shift. Tauc's line is fitted where α is 100,000 to 400,000 per cm. The index is at 1550 nm, from that spectrum alone. The index leaves out the defects' absorption, below the Tauc gap or under 0.25 eV in r²SCAN. A nearly gapless cell's index can be a fifth from the others'.", "check_against_measurements": {"summary": "Against measurements on chalcogenide films and glasses, this method's mean error, and its root-mean-square error in a change, were: density 3% low and 4% (32 cases, and 1 with no value); Young's modulus 14% low and 20% (32 cases); index 7% high and 11% (18 cases); dielectric constant κ 4% high and 24% (8 cases, and 2 with no value); Tauc gap 22% low and 29% (27 cases). Over amorphous materials of all sorts, they were 1% high and 2% for 50 bond lengths, and 1% high and 13% for 53 coordination numbers. Between like materials the Tauc gap did no better than predicting no change. There were too few cases to judge dielectric constant κ. No formation energy or thermal conductivity was compared.", "properties": {"density": {"bar": "met", "least_change_taken_as_resolved": "10%"}, "Young's modulus": {"bar": "missed, with an error in a change of 20%, against a bar of 13% and 44% for predicting no change", "least_change_taken_as_resolved": "22%"}, "refractive index": {"bar": "missed, with an error in a change of 11%, against a bar of 3.5% and 22% for predicting no change", "least_change_taken_as_resolved": "13%"}, "mean bond length": {"bar": "missed, with an error in a change of 2.7% among films, against a bar of 2% and 22% for predicting no change", "least_change_taken_as_resolved": "4%"}, "mean coordination number": {"bar": "missed, with an error in a change of 13% (15% among films), against a bar of 10% and 69% for predicting no change", "least_change_taken_as_resolved": "17%"}}, "failed": {"Tauc gap, between like materials": "an error in a change of 29%, against a bar of 9% and 24% for predicting no change"}}, "atoms_in_the_cell": {"Ge": 12, "S": 34, "Se": 54}, "density_g_per_cm3": 3.527, "youngs_modulus_gpa": 8.074, "mean_coordination": 2.24, "mean_bond_length_angstrom": 2.283, "formation_energy_ev_per_atom": -0.024, "static_dielectric_constant": 6.551, "refractive_index": 2.337, "tauc_gap_ev": 1.817, "bulk_modulus_gpa": 7.602, "shear_modulus_gpa": 3.052, "electronic_dielectric_constant": 5.56, "hse06_gap_between_levels_at_gamma_ev": 2.33, "failures": [], "structure_from_the_learned_potential": {"cubic_cell_side_angstrom": 14.267, "positions_angstrom": {"Ge": [[12.273, 12.185, 12.727], [9.032, 12.307, 0.06], [13.239, 8.175, 1.759], [8.937, 11.155, 5.747], [1.695, 7.877, 3.762], [4.279, 14.235, 10.59], [11.689, 12.516, 7.065], [5.898, 13.285, 12.929], [13.61, 8.953, 12.243], [0.893, 11.497, 14.189], [12.203, 2.479, 3.12], [12.21, 5.008, 1.622]], "S": [[6.023, 1.964, 8.669], [4.395, 6.217, 0.469], [10.344, 13.271, 12.806], [13.855, 3.901, 2.67], [10.573, 3.557, 2.005], [5.565, 8.242, 11.575], [0.507, 2.584, 13.49], [2.306, 10.907, 1.534], [12.819, 3.047, 13.226], [10.521, 9.573, 5.675], [10.04, 12.307, 2.083], [1.037, 13.617, 13.479], [0.581, 12.949, 7.558], [13.59, 7.112, 6.055], [0.863, 1.301, 4.411], [0.536, 9.637, 4.59], [7.064, 0.642, 4.252], [7.952, 7.197, 5.107], [10.072, 13.091, 5.68], [5.142, 2.878, 1.444], [10.31, 0.036, 2.258], [1.953, 1.474, 6.108], [4.014, 1.723, 9.213], [12.969, 11.536, 0.459], [6.779, 9.426, 10.522], [7.357, 13.78, 0.256], [14.047, 3.231, 8.624], [9.16, 6.344, 0.356], [1.024, 7.318, 1.704], [12.335, 8.249, 13.984], [13.535, 12.953, 5.9], [13.869, 13.587, 11.994], [11.741, 6.884, 2.748], [4.926, 11.268, 13.242]], "Se": [[7.948, 2.554, 3.816], [9.106, 1.894, 9.927], [11.754, 13.736, 9.1], [11.195, 4.693, 10.536], [9.371, 13.959, 9.366], [7.309, 3.121, 1.539], [5.816, 2.877, 6.702], [9.341, 5.53, 9.297], [2.442, 13.602, 6.64], [2.114, 12.252, 3.261], [2.09, 1.593, 2.586], [11.634, 2.336, 5.424], [11.92, 2.905, 9.183], [7.108, 6.175, 6.793], [1.335, 6.218, 5.438], [3.012, 5.857, 13.046], [12.651, 5.248, 13.57], [7.455, 5.72, 3.442], [7.56, 7.209, 1.66], [7.455, 11.227, 3.879], [3.484, 10.866, 9.014], [8.376, 5.847, 12.643], [5.081, 1.214, 5.183], [4.518, 4.905, 11.493], [12.553, 0.359, 2.107], [0.833, 1.781, 9.907], [4.343, 0.784, 12.838], [9.135, 2.08, 12.328], [8.226, 10.089, 13.998], [6.082, 10.459, 0.643], [4.713, 6.266, 6.486], [11.496, 10.174, 7.573], [12.389, 5.63, 7.038], [4.507, 8.5, 5.857], [12.129, 10.438, 11.146], [7.662, 10.973, 7.737], [2.615, 12.531, 10.542], [1.503, 9.793, 12.665], [1.657, 9.57, 8.476], [8.941, 8.967, 10.899], [1.622, 3.156, 11.66], [13.312, 10.193, 3.04], [10.852, 4.537, 5.56], [6.293, 12.727, 6.934], [3.574, 14.027, 2.781], [1.773, 7.604, 9.875], [9.751, 7.802, 9.009], [5.032, 6.653, 10.049], [7.428, 3.631, 12.536], [6.454, 13.26, 10.588], [4.084, 4.732, 2.063], [13.843, 7.252, 10.585], [5.425, 11.603, 5.07], [4.026, 8.341, 3.57]]}}, "structure_relaxed_by_dft": {"cubic_cell_side_angstrom": 14.312, "positions_angstrom": {"Ge": [[12.316, 12.216, 12.723], [9.17, 12.319, 0.083], [13.297, 8.296, 1.831], [8.905, 11.281, 5.738], [1.713, 7.99, 3.816], [4.295, 14.107, 10.7], [11.692, 12.623, 7.02], [5.962, 13.139, 13.01], [13.625, 8.957, 12.319], [0.922, 11.586, 14.113], [12.273, 2.541, 3.176], [12.261, 5.12, 1.717]], "S": [[6.067, 1.795, 8.818], [4.306, 6.248, 0.456], [10.413, 13.351, 12.854], [13.908, 4.003, 2.763], [10.634, 3.645, 2.078], [5.619, 8.083, 11.527], [0.232, 2.404, 13.611], [2.417, 11.11, 1.384], [12.708, 3.17, 13.292], [10.499, 9.701, 5.657], [10.161, 12.424, 2.119], [1.093, 13.628, 13.185], [0.532, 12.941, 7.485], [13.656, 7.205, 6.17], [0.777, 1.176, 4.338], [0.516, 9.712, 4.659], [6.95, 0.688, 4.332], [8.046, 7.178, 5.118], [10.033, 13.238, 5.7], [5.14, 2.903, 1.37], [10.404, 0.122, 2.189], [1.779, 1.491, 6.093], [4.04, 1.554, 9.334], [13.076, 11.702, 0.437], [6.746, 9.263, 10.378], [7.422, 13.715, 0.266], [14.145, 3.346, 8.831], [9.25, 6.399, 0.347], [1.02, 7.395, 1.761], [12.356, 8.385, 14.112], [13.556, 12.968, 5.829], [13.906, 13.493, 11.776], [11.777, 7.01, 2.827], [5.173, 11.033, 13.278]], "Se": [[7.987, 2.487, 3.771], [9.186, 1.897, 9.94], [11.875, 13.818, 9.065], [11.125, 4.675, 10.676], [9.489, 14.002, 9.397], [7.317, 3.022, 1.503], [5.857, 2.915, 6.952], [9.357, 5.519, 9.361], [2.38, 13.714, 6.611], [2.184, 12.394, 3.147], [1.993, 1.663, 2.567], [11.695, 2.363, 5.48], [11.981, 2.946, 9.305], [7.118, 6.215, 6.789], [1.369, 6.374, 5.538], [2.883, 5.749, 13.155], [12.726, 5.367, 13.701], [7.556, 5.698, 3.442], [7.518, 7.104, 1.594], [7.447, 11.508, 3.853], [3.417, 10.828, 8.868], [8.524, 5.872, 12.668], [5.06, 1.44, 5.289], [4.455, 4.758, 11.669], [12.641, 0.471, 2.043], [0.836, 1.799, 10.007], [4.29, 0.499, 12.997], [9.188, 2.054, 12.371], [8.543, 10.06, 14.021], [6.373, 10.291, 0.627], [4.705, 6.447, 6.521], [11.438, 10.303, 7.575], [12.511, 5.636, 7.118], [4.577, 8.658, 5.829], [12.085, 10.394, 11.229], [7.599, 11.072, 7.718], [2.689, 12.348, 10.629], [1.481, 9.787, 12.671], [1.504, 9.631, 8.42], [8.933, 8.944, 10.788], [1.57, 2.96, 11.928], [13.463, 10.359, 3.033], [10.956, 4.579, 5.655], [6.217, 12.829, 6.974], [3.586, 14.21, 2.708], [1.702, 7.693, 9.85], [9.831, 7.785, 8.959], [4.93, 6.424, 10.132], [7.549, 3.675, 12.562], [6.511, 13.224, 10.675], [4.095, 4.744, 2.046], [13.871, 7.241, 10.662], [5.396, 11.777, 5.051], [4.049, 8.422, 3.548]]}}, "run_times": ["melt and quench on a learned NEP in LAMMPS, and an anneal on PET-MAD-S 1.6, 6 runs (100 atoms): 804 to 1,977 s each on 4 vCPUs (AMD EPYC, Intel Xeon).", "r²SCAN+rVV10 relaxation in VASP, 6 runs (100 atoms): 494 to 1,966 s each on 16 vCPUs (AMD EPYC).", "r²SCAN response to a field in VASP, 4 runs (100 atoms): 2,122 to 2,776 s each on 16 vCPUs (AMD EPYC).", "r²SCAN+rVV10 force constants in VASP, 4 runs (100 atoms): 624 to 1,417 s each on 16 vCPUs (AMD EPYC).", "r²SCAN+rVV10 elastic constants in VASP, 6 runs (100 atoms): 657 to 1,841 s each on 16 vCPUs (AMD EPYC, Intel Xeon).", "HSE06 levels in VASP, 4 runs (100 atoms): 170 to 257 s each on 16 vCPUs (AMD EPYC).", "r²SCAN optical spectrum in VASP, 4 runs (100 atoms): 468 to 1,363 s each on 16 vCPUs (AMD EPYC, Intel Xeon)."]}